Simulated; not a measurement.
{"formula": "SrMg2ZnSn", "space_group": "I4mm", "property": "optical response and colour of a metal", "method": {"name": "r²SCAN", "program": "dft", "known_error": "In our tests on 21 metals, its reflectance near 633 nm missed the measured one by 4 percentage points in the median, but by 19 to 28 in copper, TiN and AuAl₂, and in an earlier test by 38 in VN."}, "notes": ["The spectrum is that of independent particles, without local fields or spin–orbit coupling. The free electrons' damping isn't calculated, but taken as 0.1 eV. The transitions between bands are smeared by 0.1 eV, and their lifetimes, which would smooth peaks and dips, are left out.", "A reflectance is a flat surface's at normal incidence, and the colour is that of its mirror reflection in daylight. They and ε are means over polarisations. The film is free-standing and has that mean ε, and the sunlight is AM1.5G. The sphere is far smaller than the wavelength, and a value for a range is a mean over photon energy. The dip is the lowest clear local minimum from 390 to 750 nm, and its place is only rough.", "The lowest plasmon is taken as the first energy at which ε₁ rises through zero with an ε₂ under 2, or under 5 if that zero is sharp. The strongest peak of energy loss can lie far higher. Over 8 eV ε₁ often grazes zero, so the plasmon can be many eV wide, and another zero could have counted. Its energy hasn't been tested against measurement."], "values": {"unscreened_plasma_energy_of_free_electrons_eV": 4.27, "polarisation_of_plasmon_and_onset": "none, as they are those of the mean ε", "lowest_plasmon_eV": 11.46, "interband_onset_eV": null, "reflectance_percent": {"450 nm": 49, "550 nm": 57, "633 nm": 64, "650 nm": 63}, "permittivity_at_633_nm": {"ε1": -7.8, "ε2": 26}, "dip_in_reflectance": {"wavelength_nm": 400, "reflectance_percent": 47}, "interband_ε2": {"0.5 eV": 22, "0.75 eV": 12, "1 eV": 9.2, "1.25 eV": 14, "1.5 eV": 22, "2 eV": 23, "3 eV": 11, "5 eV": 4.5}, "plasmonic_quality_−ε1/ε2_at_633_nm": 0.3, "colour_CIELAB": {"L*": 81, "a*": 2, "b*": 8, "C*": 9}, "sunlight_absorbed_by_an_opaque_piece_percent": 45, "daylight_through_a_10_nm_film_percent": 26, "width_of_hyperbolic_range_eV": 0.0, "absorption_of_a_small_sphere_in_water_um2_per_um3": {"400 to 700 nm": 18, "700 to 1350 nm": 5.5}, "mean_interband_ε2_from_800_to_2500_nm": 14}, "structure": {"cell": {"a": 4.591, "c": 12.258}, "sites": [["Sr", "2a", 0, 0, 0], ["Mg", "4b", 0, 0.5, 0.2484], ["Zn", "2a", 0, 0, 0.6136], ["Sn", "2a", 0, 0, 0.3965]], "relaxed_in": "r²SCAN", "starting_structure": "a calculated one from the Open Quantum Materials Database"}, "ground_state": {"method": "r²SCAN", "program": "dft", "energy_above_hull_meV_per_atom": 63, "magnetic_order": "none"}, "notes_on_the_results": {"notes": ["The mean ε₁ first rises through zero at 0.97 eV, but with an ε₂ of 11 that is too damped to count as a plasmon. The lowest zero that is sharp, or has little loss, is the plasmon at 11.46 eV.", "Up to 8 eV, the mean ε₂ of the transitions between bands has local peaks of 22 at 0.5 eV and 32 at 1.8 eV. It is already over 1 at 0.3 eV, the lowest energy that is looked at, so no onset is given. A clear window, in which it stays under 1 just above the plasmon, is looked for only where the plasmon lies under 5 eV.", "At 633 nm, by axis, ε is −3.6 + 26i across c and −16 + 26i along c. Depending on the polarisation, it reflects 61% across c and 71% along c, a contrast of 10 points.", "Between 0.5 and 5 eV, a small sphere of it in water absorbs with its most prominent peak at 0.97 eV, where its cross-section for each volume is 10 μm² per μm³ and ε is −2.8 + 7.8i for the polarisation that absorbs most. By 5 eV that cross-section has risen further, to 118. The sphere's plasmon needs ε₁ near −3.5 and a small ε₂.", "From 2.97 eV to 3.38 eV, ε₁ is negative for one polarisation and positive for another, and that is the widest of several such stretches. But to count as hyperbolic it has to be larger in size than ε₂ in both, and no such range is 0.05 eV wide. Within that stretch it comes nearest at 3.20 eV, where ε is 2.6 + 11i across c and −8.5 + 11i along c."]}, "run_times": {"this_property": ["r²SCAN single point with independent-particle optics (5 atoms, 512 k-points, 71 bands, k·p interpolation between the k-points): 47 s on 4 vCPUs (AMD EPYC)."]}}